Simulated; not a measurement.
{"formula": "LaRh3As2", "space_group": "C2/m", "property": "orbital make-up of the electronic states", "method": {"name": "r²SCAN, with Löwdin's projections of the states", "program": "our DFT code", "known_error": "In our tests on 61 crystals, our DFT code and VASP agreed within 0.05 eV on a centre and 1 point on a share nine times in ten, but another choice of orbitals often changes a share by 10 to 60% of itself, and typically moves a centre by 0.1 eV, or by 0.3 for an early metal's d and 0.7 for a metal's p."}, "notes": ["Our DFT code projects the states on free atoms' orbitals, made orthogonal by Löwdin's method, and our own script averages over energy, so counts and shares are approximate.", "A shell's centre is the mean energy of the middle 80% of its filled states, over all its element's atoms, and its marks are the means around their 10% and 90% points. Its count includes its share of the bonds, so a formally empty shell has one too.", "Energies are from the Fermi level, and states are counted down to −12 eV, or −17 for La 5d, As 4s and As 4p. A shell may have gaps between its marks, so its centre is a mean and needn't be a level. Weight in a distant band can pull a mark far out, and the centre too.", "Densities of states are of both spins, and are converged to about 5%, except beside narrow peaks and in dips. Those at the Fermi level are averaged over about 0.1 eV, so beside a steep edge they take in its tail.", "The rest of the states lies in shells that aren't named, such as most elements' outer s, or in no orbital, as between the atoms. Most metals' empty p shells aren't projected on, so their neighbours' counts and shares take in part of that weight.", "The d shell of La is wide enough to take in part of the neighbours' states, so its weight in the filled states and at the Fermi level can be too high.", "The f shell of La is empty in the free atom, so its count is mixed in from other states, and its weight in the filled states and at the Fermi level depends much on the projection."], "structure": {"cell": {"a": 16.469, "b": 4.034, "c": 9.953, "beta": 107.24}, "sites": [["La", "2a", 0, 0, 0], ["La", "4i", 0.1568, 0, 0.6996], ["Rh", "2d", 0, 0.5, 0.5], ["Rh", "4i", 0.0458, 0, 0.3315], ["Rh", "4i", 0.2205, 0, 0.3942], ["Rh", "4i", 0.322, 0, 0.0429], ["Rh", "4i", 0.3724, 0, 0.7926], ["As", "4i", 0.1968, 0, 0.1291], ["As", "4i", 0.3616, 0, 0.5479], ["As", "4i", 0.4643, 0, 0.2242]], "relaxed_in": "r²SCAN", "starting_structure": "a calculated one from the Alexandria database"}, "values": {"filled_shells": {"La 5d": {"electrons_per_atom": 2.2, "centre_eV": -3.04, "lower_mark_eV": null, "upper_mark_eV": -0.7}, "La 4f": {"electrons_per_atom": 0.2, "centre_eV": -2.04, "lower_mark_eV": -4.9, "upper_mark_eV": -0.4}, "Rh 4d": {"electrons_per_atom": 8.3, "centre_eV": -2.7, "lower_mark_eV": -5.1, "upper_mark_eV": -1.0}, "As 4s": {"electrons_per_atom": 1.5, "centre_eV": -12.08, "lower_mark_eV": -12.9, "upper_mark_eV": -7.7}, "As 4p": {"electrons_per_atom": 3.4, "centre_eV": -4.5, "lower_mark_eV": -6.4, "upper_mark_eV": -1.4}}, "states_at_the_fermi_level_per_eV_per_atom": 0.34, "mean_states_per_eV_per_atom_in_ranges_from_the_fermi_level": {"−1.5 to 0 eV": 0.78, "−0.3 to 0 eV": 0.46, "0 to 0.3 eV": 0.43, "0 to 1.5 eV": 0.47}, "shares_at_the_fermi_level_percent": {"Rh 4d": 63, "As 4p": 17, "La 5d": 11, "La 4f": 2, "As 4s": 2, "the rest": 5}, "states_at_the_fermi_level_per_eV_per_atom_of_its_element": {"La 5d": 0.22, "La 4f": 0.047, "Rh 4d": 0.42, "As 4s": 0.016, "As 4p": 0.17}}, "ground_state": {"method": "r²SCAN", "program": "our DFT code", "energy_above_hull_meV_per_atom": 0, "magnetic_order": "none"}, "notes_on_the_results": {"notes": ["Part of La 5d lies far down, among the s bands, which pull its lower mark down to −8.7 eV, so that isn't given as a value.", "Within 1.5 eV of the Fermi level the density of states, per eV and atom and averaged over about 0.1 eV, is highest (1.63) at the lower end of that range. Within 1.5 eV of the Fermi level it is lowest (0.31) at +1.20 eV."]}, "run_times": {"this_property": ["Our DFT code, r²SCAN single point with density of states (18 atoms, 324 k-points, 2,023-point k-mesh for the density of states): 2.6 min on 16 vCPUs (AMD EPYC)."]}}